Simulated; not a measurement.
{"formula": "Y2C", "space_group": "R-3m", "property": "relaxed structure and ground state", "method": {"name": "rev-vdW-DF2", "program": "VASP 6.6.1", "in_general": "The crystal is relaxed with density functional theory in VASP, a plane-wave PAW code, using rev-vdW-DF2, a nonlocal van der Waals functional, with spin. DFT starts from a learned potential's guess (PET-MAD or PET-OMat) where that lies near the starting structure, and from the starting structure too where the guess goes far. A few collinear magnetic orders are tried wherever a moment survives, and the relaxation keeps the starting symmetry unless such an order lowers it. All this is at 0 K, for perfectly ordered crystals, without zero-point energy, spin–orbit coupling or a Hubbard U. VASP gives the energies, forces and stresses, and our own optimiser moves the atoms and the cell, with the stress corrected for the finite cutoff."}, "caution": "Some of these results are doubtful; see the notes after them.", "values": {"volume_Å3_per_atom": 22.53, "density_g_per_cm3": 4.66, "formation_energy_eV_per_atom": -0.366, "band_gap_eV": 0.0, "magnetic_order": "ferromagnetic", "net_spin_moment_μB_per_formula_unit": 0.33, "largest_atomic_spin_moment_μB": 0.03}, "structure": {"cell": {"a": 3.586, "c": 18.199}, "sites": [["Y", "6c", 0, 0, 0.2595], ["C", "3a", 0, 0, 0]], "relaxed_in": "rev-vdW-DF2", "starting_structure": "a measured one from the Crystallography Open Database", "before_relaxation": {"space_group": "R-3m", "cell": {"a": 3.625, "c": 17.964}, "sites": [["Y", "6c", 0, 0, 0.2579], ["C", "3a", 0, 0, 0]]}}, "measured": ["Measured at an unlisted temperature: a = 3.625 Å and c = 17.964 Å (Maehlen et al., Journal of Alloys and Compounds 351, 151, 2003; COD 1531888). The relaxed volume is 0.9% smaller. In the measured cell, the relaxed fractional coordinates put every atom within 0.03 Å of its measured place."], "notes_on_the_results": {"notes": ["Relaxed Y₂C: space group R-3m, 3 atoms in the primitive cell, 22.53 Å³ per atom, 4.66 g/cm³", "Neighbours: Y has 3 C at 2.47 Å and 9 Y (3 at 3.39 and 6 at 3.59 Å). C has 6 Y at 2.47 Å [CY₆ octahedron, angles 87 to 93°].", "The strongest bonds, judged by their lengths, form layers, and the shortest contact between those is Y–Y at 3.96 Å.", "Formation energy: −0.366 eV per atom, from hcp Y (space group P6_3/mmc) and graphite (space group P6_3/mmc).", "Magnetism: undecided, since the lowest states are too close to rank with confidence. One has no moments, and the results here are for another, which is ferromagnetic, with a net moment of 0.33 μB per formula unit (μ₀M = 0.057 T). The moments within atomic spheres, whose radii are about 0.4 of each atom's shortest bond and so grow with it, are Y 0.03 μB. DFT often gives a metal weak moments that the real one lacks, so these may not be real.", "This is the lowest state found from seven collinear starts. On the structure relaxed from parallel spins, rougher runs with fewer k-points give the states these energies in meV per Y: parallel, −3.8; no moments, 0. Orders with opposed moments between the atoms aren't ranked here, and may lie closer. With each relaxed and with the full k-points, the state without moments lies 3.4 meV per Y higher. Most of the moment lies outside the spheres of the atoms that count as magnetic, so these energies aren't couplings between those atoms' spins, and aren't counted as such.", "Band gap (rev-vdW-DF2): none, so it is a metal. The density of states at the Fermi level, averaged over about 0.1 eV, is 0.66 per eV per atom. Its spin polarisation is 12%, in favour of the minority spin."]}, "run_times": {"this_calculation": ["VASP, rev-vdW-DF2 single point, 9 runs (light settings): from 16 s (3 atoms, 64 k-points, spin-polarised) to 2.2 min (6 atoms, 196 k-points, spin-polarised) on 16 vCPUs, summing to 8.0 min.", "The learned potential PET-OMat, finite-difference Hessian to precondition DFT's relaxation, 3 runs (3 atoms): 10 to 13 s each on 4 vCPUs, summing to 33 s.", "VASP, rev-vdW-DF2 relaxation, 3 runs (3 atoms): from 52 s (256 k-points, 4 steps) to 4.0 min (1,728 k-points, spin-polarised, 3 steps) on 16 vCPUs (AMD EPYC), summing to 7.0 min.", "VASP, rev-vdW-DF2 single point with band energies (3 atoms, 1,728 k-points, bands at 180 k-points, spin-polarised): 2.1 min on 16 vCPUs (AMD EPYC).", "Together these used 4.6 vCPU-hours."]}}